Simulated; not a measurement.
{"formula": "Ti6FeSi2", "space_group": "P-62m", "property": "altermagnetism and spin splitting", "method": {"name": "r²SCAN", "program": "dft", "known_error": "Its classing of a given order agreed with a second analysis for all 137 antiferromagnets in our tests, so it is as sure as the calculated order and structure."}, "notes": ["The remaining notes are on the crystal's structure and ground state.", "r²SCAN puts the magnetic metals Cr, Fe and Co too low in energy beside many of their compounds, so one that has been made can seem unstable, most of all where that element is among its competing phases."], "caution": "The crystal's structure or ground state is in some doubt; see the notes after the results.", "values": {"is_altermagnet": false, "largest_spin_moment_within_a_sphere_μB": 0.38}, "structure": {"cell": {"a": 7.161, "c": 3.072}, "sites": [["Ti", "3f", 0.4031, 0, 0], ["Ti", "3g", 0.7457, 0, 0.5], ["Fe", "1a", 0, 0, 0], ["Si", "2d", "1/3", "2/3", 0.5]], "relaxed_in": "r²SCAN", "starting_structure": "a guess, made by putting other elements into a known structure and scaling its cell"}, "ground_state": {"method": "r²SCAN", "program": "dft", "energy_above_hull_meV_per_atom": 51, "magnetic_order": "antiferromagnetic"}, "notes_on_the_results": {"notes": ["In the calculated order, spins are opposed in all of the Ti1–Ti1 pairs at 3.07 Å and in 2/3 at 3.78 Å. An element's sites are numbered as they come in the structure. The real crystal's pattern can be another.", "It isn't an altermagnet, since a translation takes one spin's atoms to the other's, which makes the two spins' bands the same at every k-point. None of the orders that were searched is one.", "The remaining notes are on the crystal's structure and ground state.", "DFT often gives a metal weak moments that the real one lacks, so this one's may not be real."]}}